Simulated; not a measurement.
{"formula": "Sc7CBr12", "space_group": "R3", "property": "band gap", "method": {"name": "HSE06, without phonons or spin–orbit coupling", "program": "dft", "known_error": "We have no test on such magnets, and in our tests on 44 magnetic insulators of 3d metals HSE06 missed the measured gap by 0.7 eV on average."}, "notes": ["Whether the gap is direct is judged in the zone of the magnetic cell, which is 4 times as large as the crystal's primitive cell and folds its bands.", "The remaining notes are on the crystal's structure and ground state.", "r²SCAN+rVV10 can choose the wrong magnetic order, or give one to a crystal that really has none."], "caution": "The crystal's structure or ground state is in some doubt; see the notes after the results.", "structure": {"cell": {"a": 13.612, "c": 9.176}, "sites": [["Sc", "3a", 0, 0, 0], ["Sc", "9b", 0.0425, 0.8914, 0.3304], ["Sc", "9b", 0.1562, 0.0442, 0.6136], ["C", "3a", 0, 0, 0.4794], ["Br", "9b", 0.0239, 0.4384, 0.1393], ["Br", "9b", 0.0506, 0.8741, 0.8114], ["Br", "9b", 0.102, 0.7444, 0.1444], ["Br", "9b", 0.1892, 0.0542, 0.1426]], "relaxed_in": "r²SCAN+rVV10", "starting_structure": "a calculated one from the Materials Project"}, "values": {"band_gap_eV": 0.55, "gap_type": "indirect", "least_direct_gap_eV": 0.6, "sizes_of_the_largest_moments_within_atomic_spheres_μB": {"Sc": 0.38}}, "ground_state": {"method": "r²SCAN+rVV10", "program": "dft", "energy_above_hull_meV_per_atom": 0, "band_gap_eV": 0.1, "magnetic_order": "antiferromagnetic", "kind_of_order_is_decided_in_this_method": false}, "notes_on_the_results": {"notes": ["The remaining notes are on the crystal's structure and ground state.", "The magnetic order is undecided, since the lowest states are too close to rank with confidence.", "In its magnetic order, a distortion shifts atoms by up to 0.02 Å, which is averaged out in the structure that is given."]}, "run_times": {"this_property": ["HSE06 single point with band energies, 2 runs (80 atoms, 2 k-points, spin-polarised): 7.4 min (bands at 3 k-points) and 16 min (bands at 7 k-points) on 32 vCPUs (AMD EPYC)."]}}